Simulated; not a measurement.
{"formula": "YIr2GaB", "space_group": "Cmcm", "property": "Mössbauer parameters", "of": {"nucleus": "193Ir"}, "method": {"name": "r²SCAN", "program": "dft", "known_error": "These runs use's own PAW data, which differ from the ground state's."}, "notes": ["Spin–orbit coupling is left out, which can move the gradients at and beside Ir. In our tests it moved some heavy elements' by next to nothing, and Bi's in Bi₂Se₃ by over half."], "structure": {"cell": {"a": 3.987, "b": 11.167, "c": 7.318}, "sites": [["Y", "4c", 0, 0.4506, 0.25], ["Ir", "8f", 0, 0.1654, 0.0604], ["Ga", "4c", 0, 0.7333, 0.25], ["B", "4a", 0, 0, 0]], "relaxed_in": "r²SCAN", "starting_structure": "a calculated one from the Alexandria database"}, "values": {"sites": {"Ir": {"isomer_shift_mm_per_s": 0.46, "quadrupole_splitting_mm_per_s": -2.84, "Vzz_1e21_V_per_m2": -18.4, "asymmetry": 0.12, "Vzz_axis": "at 84° to its shortest bond (to B)"}}}, "ground_state": {"method": "r²SCAN", "program": "dft", "energy_above_hull_meV_per_atom": 61, "magnetic_order": "none"}, "notes_on_the_results": {"notes": ["The parameters are for atoms at rest. Velocities are for the γ ray of 73 keV. The splitting has the sign of eQVzz, for the ground level's tabulated quadrupole moment Q of +751 mb (Stone, IAEA, INDC(NDS)-0833, 2021).", "By Löwdin's projections in the DFT code, Ir's d orbitals hold 7.96 electrons, and dxy + dx²−y² − (dxz + dyz)/2 − dz² is −0.08, with z along the axis of Vzz. These counts move charge from anions to cations, so they compare only between sites with like neighbours, and to about 0.03 electron. A positive imbalance makes Vzz more positive, but uneven p orbitals, which aren't counted, often outweigh it.", "The isomer shift is against Ir metal, from the density at the nucleus by a straight line that is fitted to the measured shifts of 7 sites. So few sites make the known error itself unsure, and five of them are complex ions, which we calculated in salts of our own choice."]}, "run_times": {"this_property": ["r²SCAN single point with electric field gradients (10 atoms, 2,400 k-points): 3.2 min on 4 vCPUs (Intel Xeon).", "r²SCAN single point with electric field gradients on a coarser k-mesh as a check (10 atoms, 1,152 k-points): 1.9 min on 4 vCPUs (Intel Xeon).", "r²SCAN single point (10 atoms, 540 k-points): 41 s on 4 vCPUs (Intel Xeon).", "Together these used 23 vCPU-minutes."]}}